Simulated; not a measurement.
{"formula": "CuInS2", "space_group": "I-42d", "property": "point defect", "of": {"defect": "Mg on In's site"}, "method": {"name": "HSE06 supercell at one k-point, with the atoms held where r²SCAN left them after a search in PBEsol, and corrected for its size", "program": "VASP 6.6.1, with our DFT code for the band gap and the permittivities, our DFT code for the step to the valence-band top, and pydefect 0.10.1 for the correction", "known_error": "Only two deep acceptors' levels were checked, which were 0.06 and 0.13 eV deeper than measured. Any check of this hybrid's levels against measurement, here or in the notes, used r²SCAN's step from the supercell's highest filled level to the valence-band top. None was repeated with the hybrid's own step, which is used here. That step is calculated in our DFT code, and is taken to be the same in VASP."}, "notes": ["Only the nearest neighbours are listed, so longer bonds may be left out.", "A shallow level's depth isn't the hybrid's own, since the model takes its mass and permittivity from the study in r²SCAN.", "The remaining notes are on the crystal's structure and ground state.", "r²SCAN puts Cu's and Ag's filled d levels too high, so such a compound's gap is typically 0.6 to 1.1 eV too narrow, and can close."], "caution": "Some of these results are doubtful; see the notes after them.", "structure": {"cell": {"a": 5.522, "c": 11.131}, "sites": [["Cu", "4a", 0, 0, 0], ["In", "4b", 0, 0, 0.5], ["S", "8d", 0.2217, 0.25, 0.125]], "relaxed_in": "r²SCAN", "starting_structure": "a measured one from the Crystallography Open Database"}, "values": {"host_band_gap_eV": 1.19, "stable_charges": [0, -1], "transition_levels": [{"charges": "0/-1", "above_valence_band_eV": 0.07, "below_conduction_band_eV": 1.13, "kind": "shallow acceptor"}]}, "ground_state": {"method": "r²SCAN", "program": "our DFT code", "energy_above_hull_meV_per_atom": 0, "magnetic_order": "none"}, "notes_on_the_results": {"notes": ["Charges from +1 to −1 were calculated, in a supercell of 48 atoms whose images lie 10.4 Å apart. There, at one mean-value k-point, away from Γ, VASP relaxed six defect structures with PBEsol, and then, with r²SCAN, the best at each charge that the defect held. A relaxation stops, often at its first step in the second functional, once it is predicted to gain under 4 meV more in the first or 8 meV in the second, and that gain is counted. One that runs out of steps may have up to 50 meV left. The size correction (after Kumagai and Oba) uses a static permittivity of 11.0 to 11.5 by axis, from our DFT code's perturbation theory with r²SCAN. That functional gives this crystal a direct gap of only 0.36 eV, so the permittivity is a rough one, from a coarse k-mesh that avoids the points of high symmetry.", "VASP then ran HSE06 on two of the defect's structures and on the perfect cell, with the atoms held. Those are the states that were stable in r²SCAN or might become so, and the hybrid hasn't tested any other charge. The valence-band top is the perfect cell's highest level, moved by HSE06's own step from its k-point to the true top, and the gap of 1.2 eV is HSE06's by our DFT code. The step from the perfect cell's highest filled level to the valence-band top is 0.31 eV, by two HSE06 runs in our DFT code on r²SCAN's structures: the perfect supercell at its one k-point, and the crystal's own cell on a k-mesh. Having only one k-point shifts that level, usually downwards through the exact exchange, and counting the step from it cancels that error.", "As the Fermi level rises through the gap, the defect's charge goes from 0 to −1. (0/−1) is shallow: no deeper state of its hole was found, and a hydrogen-like model with a calculated band mass of 0.61 free-electron masses binds it by roughly 0.066 eV. No positive state was found to be stable in the gap.", "Counting from the valence-band top, the study from r²SCAN's energies, in the same gap, has (0/−1) shallow, about 0.066 eV from the valence-band top by a hydrogen-like model.", "At a charge of −1, it has 4 S at 2.44 Å, where In had 4 S at 2.49 Å."]}, "run_times": {"this_property": ["Our DFT code, r²SCAN single point (8 atoms, 75 k-points): 6 s on 4 vCPUs (AMD EPYC).", "Our DFT code, HSE06 single point (8 atoms, 5×5×5 k-mesh): 32 s on 16 vCPUs (AMD EPYC).", "Our DFT code, r²SCAN single point with band energies (8 atoms, 147 k-points, bands at 4 k-points): 9 s on 4 vCPUs (AMD EPYC).", "Our DFT code, r²SCAN DFPT permittivity and Born charges with their ground state (8 atoms, 75 k-points): 8.7 min on 4 vCPUs (AMD EPYC).", "Our DFT code, r²SCAN DFPT Γ-point phonons with their ground state (8 atoms, 75 k-points): 4.8 min on 16 vCPUs (AMD EPYC).", "pydefect, finite-size charge corrections, 6 runs: 2 s each on 4 vCPUs, summing to 12 s.", "Our DFT code, HSE06 single point of the perfect supercell for the step to the valence-band top (48 atoms, 1 k-point): 11 s on 16 vCPUs (Intel Xeon).", "Our DFT code, HSE06 single point with band edges for the step to the valence-band top (8 atoms, 125 k-points): 26 s on 16 vCPUs (Intel Xeon).", "Its runs, timed or not, include those on the perfect crystal, and the semilocal search for the defect's structures."]}}